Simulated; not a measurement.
{"formula": "La2Au4Ga3Sn", "space_group": "P-4m2", "property": "Bader charges", "method": {"name": "r²SCAN, with Bader's analysis of the density", "program": "our DFT code", "known_error": "In our tests on over 100 crystals, our DFT code's and VASP's mean charges of an element differed by 0.01 e in the median, and by about 0.3 e at most, in perchlorates, where our DFT code's match a calculation with all the electrons."}, "notes": ["Sites are numbered by element in the order of the structure's list, and are given only where an element's atoms differ by 0.05 e or more.", "A Bader charge is not an oxidation state: in a salt it's usually smaller, and in an alloy it also counts how the atoms share the space.", "Our own script averages the atoms' charges, and gives any maximum of the density on a bond between two like atoms of a non-metal or metalloid to those atoms.", "Electrons between the atoms, as in an electride, count as an atom's unless the density has a maximum there.", "The values leave out spin–orbit coupling."], "values": {"mean_charges_e": {"La": 1.65, "Au": -1.12, "Ga": 0.29, "Sn": 0.32}, "charges_of_unlike_sites_e": {"Au1": -0.96, "Au2": -0.96, "Au3": -1.28, "Ga1": 0.23, "Ga2": 0.32}, "mean_basin_volumes_Å3": {"La": 22.8, "Au": 25.4, "Ga": 16.2, "Sn": 21.7}}, "structure": {"cell": {"a": 4.483, "c": 10.814}, "sites": [["La", "2g", 0, 0.5, 0.2384], ["Au", "1a", 0, 0, 0], ["Au", "1b", 0.5, 0.5, 0], ["Au", "2g", 0, 0.5, 0.6433], ["Ga", "1c", 0.5, 0.5, 0.5], ["Ga", "2g", 0, 0.5, 0.8753], ["Sn", "1d", 0, 0, 0.5]], "relaxed_in": "r²SCAN", "starting_structure": "a calculated one from the Alexandria database"}, "ground_state": {"method": "r²SCAN", "program": "our DFT code", "energy_above_hull_meV_per_atom": 11, "magnetic_order": "none"}, "run_times": {"this_property": ["Our DFT code, r²SCAN single point with Bader charges (10 atoms, 384 k-points): 38 s on 4 vCPUs (AMD EPYC)."]}}